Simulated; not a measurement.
{"series": "The ions of HfCl₄₋ₙ(NHMe)ₙ, in the gas", "what_changes": "the number of Cl ligands that NHMe replaces, n", "about": "These values are gathered from the members' own records, and the series may have further members that aren't given here. A pair of members is compared in the methods that have both. The methods disagree on it if two put it in opposite orders, each by more than any stated margin, and it's otherwise too close to tell if one is within that margin. Signs are counted likewise. A percentage is null where the mean size is within the margin. Agreement between methods doesn't show that they're right.", "quantities": [{"quantity": "the vertical ionisation energy, in eV", "methods_and_checks": ["Single points in PySCF, in a triple-zeta basis with diffuse functions (quadruple zeta for CCSD(T)), on ωB97X-D3(BJ) structures, with a shared spin–orbit shift and, unless the value is vertical, zero-point energy. A member may never have been made. The check that follows covers only the members that are marked as within it. On 24 measured vertical ionisation energies of transition metals' compounds (d⁰ and d¹⁰ halides and oxides, metallocenes and two carbonyls), ωB97M-V is off by a mean of 0.22 eV (2.3%), which passes the limit of 5% that was set beforehand, as do its trends."], "members": [{"member": "HfCl4", "ωB97M-V": 11.99, "PBE0-D3(BJ)": 11.47, "r²SCAN-D4": 11.15, "B2GP-PLYP-D3(BJ)": 11.83, "CCSD(T)": 12.06}, {"member": "HfCl3(NHMe)", "ωB97M-V": 9.67, "PBE0-D3(BJ)": 9.48, "r²SCAN-D4": 9.33, "B2GP-PLYP-D3(BJ)": 9.68, "CCSD(T)": 9.78}, {"member": "Hf(NHMe)4", "ωB97M-V": 8.1, "PBE0-D3(BJ)": 7.59, "r²SCAN-D4": 7.28, "B2GP-PLYP-D3(BJ)": 8.06}], "agreement": {"margin": 0.05, "all methods": {"on_each_member's_sign": {"agree": 3, "disagree": 0}, "on_each_pair's_order": {"agree": 3, "disagree": 0}}, "PBE0-D3(BJ) against ωB97M-V": {"on_each_member's_sign": {"agree": 3, "disagree": 0}, "on_each_pair's_order": {"agree": 3, "disagree": 0}, "mean_difference": -0.407, "mean_absolute_difference_as_percent_of_the_mean_size": 4.1, "mean_absolute_difference_in_changes_between_members_as_percent_of_their_mean_size": 8.5}, "r²SCAN-D4 against ωB97M-V": {"on_each_member's_sign": {"agree": 3, "disagree": 0}, "on_each_pair's_order": {"agree": 3, "disagree": 0}, "mean_difference": -0.667, "mean_absolute_difference_as_percent_of_the_mean_size": 6.7, "mean_absolute_difference_in_changes_between_members_as_percent_of_their_mean_size": 12.9}, "B2GP-PLYP-D3(BJ) against ωB97M-V": {"on_each_member's_sign": {"agree": 3, "disagree": 0}, "on_each_pair's_order": {"agree": 3, "disagree": 0}, "mean_difference": -0.0633, "mean_absolute_difference_as_percent_of_the_mean_size": 0.7, "mean_absolute_difference_in_changes_between_members_as_percent_of_their_mean_size": 4.4}, "CCSD(T) against ωB97M-V": {"on_each_member's_sign": {"agree": 2, "disagree": 0}, "on_each_pair's_order": {"agree": 1, "disagree": 0}, "mean_difference": 0.09, "mean_absolute_difference_as_percent_of_the_mean_size": 0.8, "mean_absolute_difference_in_changes_between_members_as_percent_of_their_mean_size": 1.7}}}, {"quantity": "the adiabatic ionisation energy, in eV", "methods_and_checks": ["Single points in PySCF, in a triple-zeta basis with diffuse functions (quadruple zeta for CCSD(T)), on ωB97X-D3(BJ) structures, with a shared spin–orbit shift and, unless the value is vertical, zero-point energy. A member may never have been made. Each ion has the lowest form that any start reached. Other isomers weren't searched for, and may lie lower. The check that follows covers only the members that are marked as within it. On 23 measured adiabatic ionisation energies of transition metals' compounds (small oxides, carbonyls, Cp compounds and three monofluorides), ωB97M-V is off by a mean of 0.22 eV (2.9%), which passes the limit of 5% that was set beforehand, as do its trends."], "members": [{"member": "HfCl4", "ωB97M-V": 11.42, "PBE0-D3(BJ)": 11.23, "r²SCAN-D4": 11.2, "B2GP-PLYP-D3(BJ)": 11.41, "CCSD(T)": 11.51}, {"member": "HfCl3(NHMe)", "ωB97M-V": 9.05, "PBE0-D3(BJ)": 8.91, "r²SCAN-D4": 8.84, "B2GP-PLYP-D3(BJ)": 9.06, "CCSD(T)": 9.12}, {"member": "Hf(NHMe)4", "ωB97M-V": 7.4, "PBE0-D3(BJ)": 7.16, "r²SCAN-D4": 6.99, "B2GP-PLYP-D3(BJ)": 7.34}], "agreement": {"margin": 0.05, "all methods": {"on_each_member's_sign": {"agree": 3, "disagree": 0}, "on_each_pair's_order": {"agree": 3, "disagree": 0}}, "PBE0-D3(BJ) against ωB97M-V": {"on_each_member's_sign": {"agree": 3, "disagree": 0}, "on_each_pair's_order": {"agree": 3, "disagree": 0}, "mean_difference": -0.19, "mean_absolute_difference_as_percent_of_the_mean_size": 2.0, "mean_absolute_difference_in_changes_between_members_as_percent_of_their_mean_size": 2.5}, "r²SCAN-D4 against ωB97M-V": {"on_each_member's_sign": {"agree": 3, "disagree": 0}, "on_each_pair's_order": {"agree": 3, "disagree": 0}, "mean_difference": -0.28, "mean_absolute_difference_as_percent_of_the_mean_size": 3.0, "mean_absolute_difference_in_changes_between_members_as_percent_of_their_mean_size": 5.0}, "B2GP-PLYP-D3(BJ) against ωB97M-V": {"on_each_member's_sign": {"agree": 3, "disagree": 0}, "on_each_pair's_order": {"agree": 3, "disagree": 0}, "mean_difference": -0.02, "mean_absolute_difference_as_percent_of_the_mean_size": 0.3, "mean_absolute_difference_in_changes_between_members_as_percent_of_their_mean_size": 1.7}, "CCSD(T) against ωB97M-V": {"on_each_member's_sign": {"agree": 2, "disagree": 0}, "on_each_pair's_order": {"agree": 1, "disagree": 0}, "mean_difference": 0.08, "mean_absolute_difference_as_percent_of_the_mean_size": 0.8, "mean_absolute_difference_in_changes_between_members_as_percent_of_their_mean_size": 0.8}}}, {"quantity": "the adiabatic electron affinity, in eV", "methods_and_checks": ["Single points in PySCF, in a triple-zeta basis with diffuse functions (quadruple zeta for CCSD(T)), on ωB97X-D3(BJ) structures, with a shared spin–orbit shift and, unless the value is vertical, zero-point energy. A member may never have been made. Each ion has the lowest form that any start reached. Other isomers weren't searched for, and may lie lower. The check that follows covers only the members that are marked as within it. On 36 measured adiabatic electron affinities of transition metals' compounds (mostly oxides and carbonyls, with only two halides), ωB97M-V is off by a mean of 0.20 eV (9.8%), which passes the limit of 12% that was set beforehand, as do its trends."], "members": [{"member": "HfCl4", "ωB97M-V": 1.18, "PBE0-D3(BJ)": 1.12, "r²SCAN-D4": 1.12, "B2GP-PLYP-D3(BJ)": 1.07, "CCSD(T)": 1.14}, {"member": "HfCl3(NHMe)", "ωB97M-V": 0.64, "PBE0-D3(BJ)": 0.6, "r²SCAN-D4": 0.62, "B2GP-PLYP-D3(BJ)": 0.56, "CCSD(T)": 0.66}, {"member": "Hf(NHMe)4", "note": "No form of Hf(NHMe)4⁻ was found that holds its electron and lies less than 1 eV above Hf(NHMe)4, in ωB97X-D3(BJ) and without zero-point energy."}], "agreement": {"margin": 0.05, "all methods": {"on_each_member's_sign": {"agree": 2, "disagree": 0}, "on_each_pair's_order": {"agree": 1, "disagree": 0}}, "PBE0-D3(BJ) against ωB97M-V": {"on_each_member's_sign": {"agree": 2, "disagree": 0}, "on_each_pair's_order": {"agree": 1, "disagree": 0}, "mean_difference": -0.05, "mean_absolute_difference_as_percent_of_the_mean_size": 5.5, "mean_absolute_difference_in_changes_between_members_as_percent_of_their_mean_size": 3.7}, "r²SCAN-D4 against ωB97M-V": {"on_each_member's_sign": {"agree": 2, "disagree": 0}, "on_each_pair's_order": {"agree": 1, "disagree": 0}, "mean_difference": -0.04, "mean_absolute_difference_as_percent_of_the_mean_size": 4.4, "mean_absolute_difference_in_changes_between_members_as_percent_of_their_mean_size": 7.4}, "B2GP-PLYP-D3(BJ) against ωB97M-V": {"on_each_member's_sign": {"agree": 2, "disagree": 0}, "on_each_pair's_order": {"agree": 1, "disagree": 0}, "mean_difference": -0.095, "mean_absolute_difference_as_percent_of_the_mean_size": 10.4, "mean_absolute_difference_in_changes_between_members_as_percent_of_their_mean_size": 5.6}, "CCSD(T) against ωB97M-V": {"on_each_member's_sign": {"agree": 2, "disagree": 0}, "on_each_pair's_order": {"agree": 1, "disagree": 0}, "mean_difference": -0.01, "mean_absolute_difference_as_percent_of_the_mean_size": 3.3, "mean_absolute_difference_in_changes_between_members_as_percent_of_their_mean_size": 11.1}}}, {"quantity": "the peak of the total cross section for ionisation by electrons, in Å²", "methods_and_checks": ["The binary-encounter-Bethe (BEB) model, on PySCF's Hartree–Fock orbitals with its threshold moved to DFT's ionisation energy, or on G₀W₀'s levels from ωB97X-D3(BJ). Both have core potentials beyond Ne. On 1 measured peak cross section of a transition metal's compound, BEB on Hartree–Fock's levels is off by 0.30 Å² (2.0%), but that is too few to judge."], "members": [{"member": "HfCl4", "BEB on Hartree–Fock's levels": 15.4, "BEB on G₀W₀'s levels": 17.0}, {"member": "HfCl3(NHMe)", "BEB on Hartree–Fock's levels": 17.4, "BEB on G₀W₀'s levels": 19.7}, {"member": "Hf(NHMe)4", "BEB on Hartree–Fock's levels": 25.7, "BEB on G₀W₀'s levels": 29.0}], "agreement": {"BEB on G₀W₀'s levels against BEB on Hartree–Fock's levels": {"on_each_member's_sign": {"agree": 3, "disagree": 0}, "on_each_pair's_order": {"agree": 3, "disagree": 0}, "mean_difference": 2.4, "mean_absolute_difference_as_percent_of_the_mean_size": 12.3, "mean_absolute_difference_in_changes_between_members_as_percent_of_their_mean_size": 16.5}}}, {"quantity": "the mean static electronic polarisability, in Å³", "methods_and_checks": ["ωB97M-V without its VV10 term, in PySCF, with all electrons in x2c-TZVPPall and diffuse functions. The polarisability is the electronic part alone, from the dipole in small static fields. The check that follows covers only the members that are marked as within it. On 16 measured polarisabilities (of hydrides, halides, three metallocenes and OsO4), ωB97M-V is off by a mean of 0.31 Å³ (3.6%), which passes the limit of 6% that was set beforehand, as do its trends."], "members": [{"member": "HfCl4", "ωB97M-V": 13.9}, {"member": "HfCl3(NHMe)", "ωB97M-V": 15.2}, {"member": "Hf(NHMe)4", "ωB97M-V": 19.3}]}]}